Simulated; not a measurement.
{"material": "amorphous Nb₀.₆Be₀.₄O₁.₆₃N₀.₁₈ on GaN", "family": "amorphous insulators on GaN and silicon carbide", "design": {"channel": "GaN", "host": "Nb", "guest": "Be", "share": 0.4, "nitrogen": 0.1}, "what": "one cell of amorphous Nb₀.₆Be₀.₄O₁.₆₃N₀.₁₈", "formula": "Be16Nb24N8O64", "method": "Quenched from the melt with the learned potential PET-MAD, which also gave the vibrations, and relaxed with its cell in r²SCAN (our DFT code). The gap with vibrations is from one snapshot, so its difference from the gap at rest is noisy. A gap is at Γ. It passes over one filled level for every 20 anions, and up to as many empty ones that are spread over fewer than ten atoms. The optical permittivity is from r²SCAN in VASP.", "check_against_measurements": {"summary": "Barriers for holes were compared with 18 photoemission values from three groups, mostly of simple oxides on GaN. A change of insulator within one group's values was 0.63 eV off, against 1.03 eV for predicting no change, but among the metal oxides alone it was hardly better than predicting no change. Barriers for electrons failed the same check (1.6 eV off, no better than no change), and oxynitrides, the interface's own dipole and the other properties are unchecked.", "properties": {"barrier for holes": {"bar": "missed, with an error in a change of 0.63 eV, where 0.5 was allowed and predicting no change gives 1.03", "least_change_taken_as_resolved": "0.65 eV"}}, "failed": {"barrier for electrons": "an error in a change of 1.63 eV, against a bar of 0.50 and 1.60 for predicting no change"}}, "known_limit": "Against 12 measured cases on GaN and SiC, ten of this method's conduction edges were within about 0.8 eV, as often high as low. MgO's was about 3 eV too low, and that of an oxide of Al and Ti 1.5 eV too high. So a change in the barrier for electrons between insulators was no better than predicting none.", "caveats": ["By our own rule, a cell is partly crystallised if its cations' strongest Bragg peak is over half a perfect crystal's. Glassy ones have 0.15 to 0.4 of it, and some lie between.", "The hybrid's gaps of these glasses can miss those of real films by about 2 eV either way. Silica's is 9.9 eV against a measured 8.9 (Afanas'ev and Stesmans, 2000), and MgO's barriers on GaN are 2.3 eV for holes and 0.1 for electrons, against a measured 1.2 and 2.8 (Supardan and colleagues, 2019)."], "quench_ps": 15.0, "partly_crystallised": false, "gap_ev": {"r2scan": 3.326, "hse06": 4.255, "dielectric_dependent_pbe0": 4.963, "dielectric_dependent_pbe0_with_vibrations": 4.781}, "cations": {"Be": {"anions_around": 3.562, "median_bond_angstrom": 1.591}, "Nb": {"anions_around": 5.125, "median_bond_angstrom": 1.93}}, "largest_force_left_ev_angstrom": 0.04, "structure_from_learned_potential": {"lattice_angstrom": [[11.776, 0.0, 0.0], [0.0, 11.776, 0.0], [0.0, 0.0, 11.776]], "sites_fractional": [["N", 0.1572, 0.3292, 0.7152], ["O", 0.4744, 0.6024, 0.6386], ["O", 0.6947, 0.5024, 0.5826], ["Nb", 0.0358, 0.5445, 0.6164], ["Be", 0.5487, 0.2948, 0.1211], ["O", 0.48, 0.824, 0.6771], ["N", 0.7777, 0.5348, 0.9006], ["Nb", 0.4927, 0.5105, 0.1262], ["Be", 0.6936, 0.0372, 0.8357], ["O", 0.4454, 0.3566, 0.6886], ["Be", 0.2179, 0.4766, 0.0627], ["O", 0.9591, 0.7474, 0.2519], ["O", 0.0677, 0.6586, 0.5144], ["Be", 0.7376, 0.3151, 0.1497], ["Be", 0.1245, 0.7579, 0.9607], ["Be", 0.7199, 0.575, 0.4749], ["Nb", 0.9309, 0.951, 0.8956], ["O", 0.4702, 0.187, 0.3434], ["Nb", 0.4937, 0.6992, 0.3819], ["O", 0.1727, 0.4708, 0.931], ["O", 0.6607, 0.7011, 0.7356], ["O", 0.839, 0.2848, 0.0523], ["Nb", 0.3819, 0.6933, 0.9742], ["Nb", 0.517, 0.9567, 0.0458], ["O", 0.0159, 0.1773, 0.1642], ["O", 0.9774, 0.9911, 0.038], ["O", 0.0276, 0.3742, 0.3021], ["Be", 0.7469, 0.8026, 0.0034], ["O", 0.8095, 0.2986, 0.4706], ["O", 0.4878, 0.5834, 0.2727], ["O", 0.8221, 0.5456, 0.4008], ["O", 0.2431, 0.327, 0.3608], ["O", 0.3243, 0.5554, 0.0775], ["O", 0.4087, 0.8348, 0.4435], ["O", 0.6349, 0.8561, 0.0258], ["Nb", 0.8852, 0.4043, 0.3833], ["Nb", 0.453, 0.199, 0.6502], ["O", 0.0237, 0.2806, 0.9476], ["O", 0.0762, 0.9724, 0.2379], ["O", 0.6014, 0.2101, 0.5946], ["O", 0.195, 0.7643, 0.3475], ["Be", 0.14, 0.5923, 0.8722], ["O", 0.0043, 0.0043, 0.7449], ["O", 0.0985, 0.8668, 0.882], ["N", 0.433, 0.3601, 0.1879], ["O", 0.5206, 0.6499, 0.0541], ["Nb", 0.7411, 0.5739, 0.7401], ["Nb", 0.6682, 0.0529, 0.5607], ["O", 0.8075, 0.7188, 0.0907], ["O", 0.0224, 0.6544, 0.9339], ["Nb", 0.8877, 0.6032, 0.0011], ["O", 0.64, 0.2341, 0.1921], ["O", 0.2281, 0.6867, 0.9111], ["O", 0.8332, 0.828, 0.9058], ["O", 0.4829, 0.414, 0.4604], ["Be", 0.8446, 0.7792, 0.2044], ["Be", 0.5114, 0.1408, 0.9249], ["N", 0.7034, 0.2825, 0.865], ["Be", 0.0229, 0.0485, 0.1475], ["O", 0.6233, 0.6589, 0.4536], ["N", 0.244, 0.9161, 0.6479], ["Nb", 0.6321, 0.4109, 0.9275], ["O", 0.987, 0.3999, 0.5344], ["O", 0.2159, 0.0961, 0.8413], ["O", 0.1882, 0.4784, 0.533], ["O", 0.1403, 0.7818, 0.0907], ["O", 0.8334, 0.3529, 0.2395], ["O", 0.4396, 0.1502, 0.7995], ["O", 0.3977, 0.8442, 0.031], ["O", 0.6625, 0.0879, 0.3723], ["Nb", 0.531, 0.4672, 0.6074], ["Nb", 0.9131, 0.2297, 0.5853], ["Nb", 0.404, 0.3248, 0.3401], ["Nb", 0.1605, 0.3213, 0.8734], ["O", 0.4722, 0.0455, 0.5717], ["O", 0.4679, 0.4504, 0.9466], ["Be", 0.33, 0.1336, 0.8979], ["Nb", 0.1793, 0.3126, 0.5571], ["O", 0.1843, 0.5323, 0.2979], ["Be", 0.4172, 0.3315, 0.9601], ["O", 0.6017, 0.0452, 0.9279], ["Be", 0.1603, 0.3998, 0.2737], ["O", 0.8226, 0.0937, 0.5627], ["O", 0.4536, 0.6879, 0.8425], ["O", 0.6117, 0.4746, 0.7679], ["Be", 0.5179, 0.7057, 0.7264], ["Nb", 0.1562, 0.9682, 0.7693], ["O", 0.3569, 0.6258, 0.449], ["Nb", 0.8495, 0.233, 0.887], ["O", 0.5575, 0.0126, 0.1931], ["N", 0.824, 0.0721, 0.8739], ["O", 0.3168, 0.2273, 0.5592], ["O", 0.9404, 0.4931, 0.0903], ["O", 0.6577, 0.9092, 0.4795], ["O", 0.7822, 0.8845, 0.2516], ["O", 0.3042, 0.2701, 0.9318], ["Nb", 0.9837, 0.3244, 0.1387], ["O", 0.4066, 0.0713, 0.9898], ["O", 0.1127, 0.5753, 0.7433], ["O", 0.8883, 0.5882, 0.6673], ["Nb", 0.6512, 0.933, 0.3161], ["Nb", 0.2046, 0.6181, 0.4204], ["Be", 0.5902, 0.158, 0.2851], ["O", 0.5536, 0.8073, 0.2794], ["O", 0.6672, 0.0111, 0.7092], ["O", 0.0683, 0.196, 0.5374], ["Nb", 0.3927, 0.9039, 0.5843], ["O", 0.5226, 0.2585, 0.9901], ["N", 0.6387, 0.4291, 0.0944], ["N", 0.9026, 0.272, 0.7305], ["O", 0.1488, 0.3872, 0.1341], ["Nb", 0.096, 0.8186, 0.2327]]}, "structure_after_r2scan": {"lattice_angstrom": [[11.733, -0.122, 0.044], [-0.122, 11.856, -0.335], [0.044, -0.335, 11.568]], "sites_fractional": [["N", 0.1733, 0.3278, 0.7088], ["O", 0.487, 0.611, 0.6139], ["O", 0.6988, 0.5126, 0.5737], ["Nb", 0.0429, 0.5542, 0.617], ["Be", 0.5502, 0.2946, 0.1105], ["O", 0.49, 0.8342, 0.7168], ["N", 0.7843, 0.5269, 0.8969], ["Nb", 0.5104, 0.5139, 0.1274], ["Be", 0.6935, 0.0431, 0.8297], ["O", 0.4415, 0.3642, 0.6827], ["Be", 0.2226, 0.4712, 0.0618], ["O", 0.9512, 0.754, 0.2555], ["O", 0.0906, 0.6756, 0.5353], ["Be", 0.7363, 0.3073, 0.1468], ["Be", 0.1273, 0.7593, 0.975], ["Be", 0.7351, 0.5897, 0.4746], ["Nb", 0.9232, 0.9376, 0.9046], ["O", 0.4547, 0.1852, 0.3204], ["Nb", 0.5063, 0.6916, 0.3981], ["O", 0.1721, 0.4648, 0.9324], ["O", 0.6618, 0.6986, 0.7466], ["O", 0.8369, 0.2759, 0.0501], ["Nb", 0.3844, 0.6801, 0.9721], ["Nb", 0.5104, 0.9575, 0.0304], ["O", 0.0128, 0.174, 0.1611], ["O", 0.9549, 0.9768, 0.0563], ["O", 0.0262, 0.367, 0.3041], ["Be", 0.7385, 0.7937, 0.0045], ["O", 0.81, 0.3096, 0.4815], ["O", 0.54, 0.5798, 0.2756], ["O", 0.8398, 0.5518, 0.4035], ["O", 0.243, 0.3437, 0.3549], ["O", 0.3317, 0.5504, 0.0782], ["O", 0.4024, 0.796, 0.4911], ["O", 0.6315, 0.8603, 0.0217], ["Nb", 0.8863, 0.4055, 0.3853], ["Nb", 0.4413, 0.2049, 0.6399], ["O", 0.0203, 0.2827, 0.9501], ["O", 0.0679, 0.9788, 0.254], ["O", 0.5921, 0.2178, 0.5853], ["O", 0.1962, 0.7732, 0.3577], ["Be", 0.1373, 0.5852, 0.8855], ["O", 0.0038, 0.9803, 0.7513], ["O", 0.1006, 0.8711, 0.9057], ["N", 0.4394, 0.3675, 0.1802], ["O", 0.5232, 0.6547, 0.0589], ["Nb", 0.7475, 0.5765, 0.7382], ["Nb", 0.6651, 0.0678, 0.5503], ["O", 0.7952, 0.714, 0.0941], ["O", 0.0224, 0.6528, 0.9512], ["Nb", 0.886, 0.5969, 0.0117], ["O", 0.6341, 0.2278, 0.1795], ["O", 0.2264, 0.6829, 0.9208], ["O", 0.8279, 0.8125, 0.9054], ["O", 0.4975, 0.4088, 0.4516], ["Be", 0.8349, 0.7791, 0.2092], ["Be", 0.5021, 0.1386, 0.9126], ["N", 0.7105, 0.2713, 0.8516], ["Be", 0.012, 0.044, 0.1601], ["O", 0.6511, 0.6822, 0.4528], ["N", 0.2537, 0.9183, 0.6782], ["Nb", 0.6419, 0.4037, 0.9176], ["O", 0.9974, 0.4037, 0.5367], ["O", 0.1955, 0.1196, 0.8545], ["O", 0.1955, 0.4903, 0.5359], ["O", 0.1458, 0.7877, 0.107], ["O", 0.8284, 0.3454, 0.2435], ["O", 0.4244, 0.1562, 0.7909], ["O", 0.3979, 0.8397, 0.0122], ["O", 0.6462, 0.0903, 0.3644], ["Nb", 0.5363, 0.4675, 0.6018], ["Nb", 0.9208, 0.2288, 0.5753], ["Nb", 0.4041, 0.3267, 0.3307], ["Nb", 0.1606, 0.3119, 0.8684], ["O", 0.4639, 0.0444, 0.5713], ["O", 0.482, 0.4524, 0.9403], ["Be", 0.3214, 0.1461, 0.901], ["Nb", 0.1828, 0.3239, 0.545], ["O", 0.1502, 0.544, 0.3053], ["Be", 0.423, 0.3382, 0.9552], ["O", 0.593, 0.0447, 0.9149], ["Be", 0.1546, 0.4085, 0.2739], ["O", 0.8236, 0.098, 0.5419], ["O", 0.4495, 0.6592, 0.8337], ["O", 0.6226, 0.4652, 0.7566], ["Be", 0.5221, 0.706, 0.7302], ["Nb", 0.1539, 0.9709, 0.7925], ["O", 0.3659, 0.5956, 0.4026], ["Nb", 0.8542, 0.2223, 0.8822], ["O", 0.5443, 0.0121, 0.1867], ["N", 0.8252, 0.0609, 0.877], ["O", 0.3203, 0.2351, 0.5347], ["O", 0.9331, 0.4869, 0.0977], ["O", 0.6406, 0.919, 0.4765], ["O", 0.7645, 0.8801, 0.2536], ["O", 0.3055, 0.2825, 0.9369], ["Nb", 0.983, 0.3186, 0.1353], ["O", 0.3973, 0.0727, 0.9806], ["O", 0.1057, 0.5665, 0.7553], ["O", 0.8913, 0.5993, 0.6636], ["Nb", 0.6311, 0.9322, 0.3115], ["Nb", 0.2126, 0.6281, 0.4202], ["Be", 0.5757, 0.1464, 0.2634], ["O", 0.5205, 0.8098, 0.2959], ["O", 0.6686, 0.0304, 0.6995], ["O", 0.0736, 0.2022, 0.5212], ["Nb", 0.4028, 0.9008, 0.6149], ["O", 0.5232, 0.2591, 0.9766], ["N", 0.6497, 0.4251, 0.0878], ["N", 0.9239, 0.2567, 0.7295], ["O", 0.1485, 0.3886, 0.1348], ["Nb", 0.0911, 0.8261, 0.2487]]}, "run_times": ["r²SCAN and HSE06 on the channel's crystal in our DFT code (4 atoms): 11 s on 16 vCPUs (Intel Xeon).", "melt, quench and vibrations of the glass with PET-MAD, 6 runs (112 atoms): 2,159 to 2,585 s each on 4 vCPUs (AMD EPYC).", "r²SCAN relaxation of the glass in our DFT code, 6 runs (112 atoms): 239 to 349 s each on 16 vCPUs (Intel Xeon).", "levels of the glass in our DFT code, once with HSE06 and twice with dielectric-dependent PBE0, 6 runs (112 atoms): 391 to 538 s each on 16 vCPUs (Intel Xeon).", "melt and quench of the insulator on the channel with PET-MAD, 10 runs (289 atoms): 562 to 2,590 s each on 16 vCPUs (AMD EPYC, Intel Xeon).", "r²SCAN relaxation of the stack in our DFT code, 10 runs (379 atoms): 465 to 917 s each on 16 vCPUs (Intel Xeon)."]}